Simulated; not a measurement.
{"formula": "GaAs", "space_group": "F-43m", "property": "a dopant's or impurity's charge states, levels and formation energy", "of": {"defect": "Na on Ga's site"}, "series": ["Guests on Ga's site in GaAs (F-43m)", "Na on Ga's site in different crystals"], "results": {"r²SCAN": {"method": {"name": "r²SCAN supercell at one k-point, searched from several starting structures in PBEsol, corrected for its size, and set against HSE06's band edges, with the energies of the states that are stable or nearly so from a larger supercell of 128 atoms at four k-points", "program": "VASP 6.6.1 for the supercells and the alignment of the band edges, and our DFT code for the host's permittivities, gap in HSE06 and competing phases, with our own scripts for the search, the relaxations and the size correction", "known_error": "As it's run here, against 16 measured levels of s and p elements on a site (12 in Si or Ge), this method was 0.09 eV off on average, or 7% of the gap (34% at worst), where guessing mid-gap is 31% off. That passed our mark. It gave no value for 2 more. The tests of the method as it's run here weren't blind: the calculation, and our rules for which values count, were refined after results on those cases had been seen, though nothing was fitted to them. Localised holes have come out as much as 0.8 eV too deep, which for Zn in Ga₂O₃ was 108% of the measured depth. Formation energies were checked only for 8 interstitial 3d metals in Si, and were 0.43 eV (16%) from measured ones on average, and mostly too low.", "formation_energies": "They are VASP's, all raised by 0.04 eV, which is our DFT code's difference from it on single points at a charge of −2, each with its own elements. That is because VASP's PAW files here are lighter."}, "values": {"host_band_gap_in_HSE06_eV": 1.36, "stable_charges": [0, -1, -2], "further_charges_may_be_stable": true, "transition_levels": [{"charges": "0/-1", "above_valence_band_eV": null, "below_conduction_band_eV": null}, {"charges": "-1/-2", "rests_on": "the carrier's orbital in the distorted cell without it, which avoids self-interaction", "above_valence_band_eV": 0.77, "below_conduction_band_eV": 0.59}], "formation_energy_with_fermi_level_at_valence_band_top_eV": {"0": null, "-1": 2.83, "-2": 3.6}, "formation_energy_with_fermi_level_in_mid_gap_eV": 2.16, "growth_for_these_energies": {"favours_the_defect": "most", "chemical_potentials_from_elements_at_0_K_eV": {"Na": -0.92, "Ga": -0.79}, "in_equilibrium_with": ["solid NaAs from the Materials Project"]}, "unpaired_electrons": {"-1": 1, "-2": 0}}, "bader_charges": {"method": "Bader's partition of r²SCAN's density in our DFT code, on VASP's structures and spins, in units of e. They are usually much smaller than formal charges.", "by_the_cell's_charge": {"−2": {"guest": 0.77, "atom_that_it_replaces": 0.77, "nearest_neighbours": [{"element": "As", "count": 4, "mean_charge": -0.92, "in_the_perfect_crystal": -0.77}]}}}, "second_code": {"method": "Our DFT code repeated the stable states in r²SCAN as single points on VASP's structures and spins, with its own PAW files and its own energies of the elements. It then searched each for a lower electronic state, with the spin free and the atoms held. The structures, the band edges, any change in a larger supercell and any hydrogen-like estimate are taken from the first calculation, so those aren't checked. For a localised carrier only the closed shell at its structure was repeated, since its energy is taken from that.", "levels_above_valence_band": {"(−1/−2)": {"VASP_eV": 0.77, "dft_eV": 0.74, "difference_as_percent_of_the_gap": -1.7}}, "formation_energy_from_the_elements_in_mid_gap": {"VASP_eV": 2.0, "dft_eV": 2.03, "difference_as_percent": 1.8}, "search_by_charge": {"−2": "It found no state more than 0.05 eV lower."}}}, "HSE06": {"method": {"name": "HSE06 supercell at one k-point, with the atoms relaxed from where r²SCAN left them after a search in PBEsol, and corrected for its size, with r²SCAN's changes of energy in a larger supercell of 128 atoms at four k-points", "program": "Our DFT code, after the semilocal runs in VASP 6.6.1, with our own scripts for the search, the relaxations and the size correction", "known_error": "As it's run here, against 18 measured levels of s and p elements on a site (13 in Si or Ge), this method was 0.08 eV off on average, or 9% of the gap (36% at worst), and mostly too high, where guessing mid-gap is 32% off. That passed our mark. The tests of the method as it's run here weren't blind: the calculation, and our rules for which values count, were refined after results on those cases had been seen, though nothing was fitted to them. It usually binds a localised hole less deeply than the study in r²SCAN does."}, "values": {"host_band_gap_eV": 1.36, "stable_charges": [0, -1, -2], "further_charges_may_be_stable": true, "transition_levels": [{"charges": "0/-1", "above_valence_band_eV": 0.3, "below_conduction_band_eV": 1.06, "doubt": "Its hole may be widely spread, which in so small a cell makes it too deep"}, {"charges": "-1/-2", "above_valence_band_eV": 0.7, "below_conduction_band_eV": 0.66}]}}, "DD-RSH-CAM": {"method": {"name": "DD-RSH-CAM supercell at one k-point, with the atoms relaxed from where r²SCAN left them after a search in PBEsol, and corrected for its size, with r²SCAN's changes of energy in a larger supercell of 128 atoms at four k-points", "program": "Our DFT code, after the semilocal runs in VASP 6.6.1, with our own scripts for the search, the relaxations and the size correction", "known_error": "As it's run here, against 16 measured levels of s and p elements on a site (13 in Si or Ge), this method was 0.10 eV off on average, or 10% of the gap (42% at worst), and mostly too high, where guessing mid-gap is 31% off. That passed our mark. It gave no value for 2 more. The tests of the method as it's run here weren't blind: the calculation, and our rules for which values count, were refined after results on those cases had been seen, though nothing was fitted to them. Localised holes have come out over 1 eV too deep, which for Li in MgO is over 150% of the measured depth."}, "values": {"host_band_gap_eV": 1.57, "stable_charges": [0, -1, -2], "further_charges_may_be_stable": true, "transition_levels": [{"charges": "0/-1", "above_valence_band_eV": 0.4, "below_conduction_band_eV": 1.18, "doubt": "Its hole may be widely spread, which in so small a cell makes it too deep"}, {"charges": "-1/-2", "above_valence_band_eV": 0.77, "below_conduction_band_eV": 0.8}]}}}, "formation_energy_from_the_elements_in_mid_gap": {"about": "The guest comes from its element at 0 K, and any atom that it replaces returns to its own, so no compound limits their chemical potentials. The Fermi level is in the middle of HSE06's gap, and each method has its own lowest charge there. The elements have r²SCAN's structures and magnetic orders in each method, but for weak moments and moves worth under 0.05 eV, and any change that r²SCAN found in a larger supercell is added in each. Unless it's noted otherwise, the r²SCAN and rev-vdW-DF2 values are VASP's, shifted by our DFT code's difference from it on single points in r²SCAN. The HSE06 value comes from the same code and supercells as its levels, with no dispersion forces. The rev-vdW-DF2 value comes from single points in VASP on r²SCAN's structures and spins, at each charge within 0.5 eV of the lowest in r²SCAN. HSE06's and rev-vdW-DF2's formation energies haven't been checked against measurements.", "r²SCAN": {"program": "VASP, shifted towards our DFT code", "charge": -1, "energy_eV": 2.03}, "HSE06": {"program": "our DFT code", "charge": -1, "energy_eV": 2.44, "by_charge_with_fermi_level_at_valence_band_top_eV": {"0": 2.82, "−1": 3.11, "−2": 3.81}}, "rev-vdW-DF2": {"no_value": "In r²SCAN the state in mid-gap has a localised carrier that this functional isn't expected to hold, so it wasn't run."}, "agreement": {"on_the_sign": "they agree", "spread_eV": 0.41}}, "explaining_quantities": {"about": "These are for the first supercell, and the charges that came out stable, except those whose energy is only an estimate. Each functional relaxes from the last one's structure, and stops once it's predicted to gain under 8 meV more (16 in r²SCAN, after its first step), so distances may be a few hundredths of an Å off its own minimum, or still the last one's. One k-point can split bonds that should be equal, by as much as 6% for a soft centre in a narrow gap, and so a splitting of that size doesn't show a real distortion. A guest's move off its site may be false too. Orbitals are Kohn–Sham ones at the supercell's one k-point, which misses the band edges, and count from that functional's own valence-band top with no correction for the cell's charge, so they aren't transition levels. The nearest atoms needn't all be bonded.", "host_band_edges_on_r²SCAN's_structure_with_the_mean_potentials_aligned": {"r²SCAN": {"valence_band_top_eV": 0.0, "conduction_band_bottom_eV": 0.93}, "HSE06": {"valence_band_top_eV": -0.17, "conduction_band_bottom_eV": 1.19}}, "host_static_permittivity_in_r²SCAN_principal_values": [13.6, 13.6, 13.6], "r²SCAN": {"moments_and_shares": "within VASP's atomic spheres", "nearest_atoms_of_the_replaced_atom_Å": {"As": [2.45, 2.45, 2.45, 2.45]}, "by_charge": {"-1": {"nearest_atoms_Å": {"As": [2.6, 2.66, 2.68, 2.69]}, "guest_off_its_site_Å": 0.67, "largest_move_of_a_host_atom_Å": 0.69, "percent_of_the_trapped_carrier_on_the_guest": 2}, "-2": {"nearest_atoms_Å": {"As": [2.55, 2.55, 2.57, 2.58]}, "guest_off_its_site_Å": 0.08, "largest_move_of_a_host_atom_Å": 0.15, "the_cell's_moment_μB": 0, "highest_filled_orbital": {"eV": 0.3, "percent_on_the_guest": 2}, "lowest_empty_orbital": {"eV": 1.92, "percent_on_the_guest": 0}}}}, "HSE06": {"moments_and_shares": "Hirshfeld's and Voronoi's, in our DFT code", "nearest_atoms_of_the_replaced_atom_Å": {"As": [2.45, 2.45, 2.45, 2.45]}, "by_charge": {"0": {"nearest_atoms_Å": {"As": [2.73, 2.78, 2.8, 2.82]}, "guest_off_its_site_Å": 0.99, "largest_move_of_a_host_atom_Å": 1.05, "the_cell's_moment_μB": 0, "highest_filled_orbital": {"eV": -0.33, "percent_on_the_guest": 2}, "lowest_empty_orbital": {"eV": 1.38, "percent_on_the_guest": 5}}, "-1": {"nearest_atoms_Å": {"As": [2.6, 2.6, 2.66, 2.67]}, "guest_off_its_site_Å": 0.59, "largest_move_of_a_host_atom_Å": 0.65, "the_cell's_moment_μB": 1, "moment_on_the_guest_μB": 0.04, "highest_filled_orbital": {"eV": 0.03, "percent_on_the_guest": 3}, "lowest_empty_orbital": {"eV": 0.83, "percent_on_the_guest": 7}}, "-2": {"no_atom_moved_in_this_functional": true, "nearest_atoms_Å": {"As": [2.55, 2.55, 2.57, 2.58]}, "guest_off_its_site_Å": 0.08, "largest_move_of_a_host_atom_Å": 0.15, "the_cell's_moment_μB": 0, "highest_filled_orbital": {"eV": 0.2, "percent_on_the_guest": 5}, "lowest_empty_orbital": {"eV": 2.35, "percent_on_the_guest": 0}}}}, "DD-RSH-CAM": {"moments_and_shares": "Hirshfeld's and Voronoi's, in our DFT code", "nearest_atoms_of_the_replaced_atom_Å": {"As": [2.45, 2.45, 2.45, 2.45]}, "by_charge": {"0": {"nearest_atoms_Å": {"As": [2.72, 2.78, 2.79, 2.82], "Ga": [3.38]}, "guest_off_its_site_Å": 1.05, "largest_move_of_a_host_atom_Å": 1.02, "the_cell's_moment_μB": 0, "highest_filled_orbital": {"percent_on_the_guest": 3}, "lowest_empty_orbital": {"eV": 1.31, "percent_on_the_guest": 6}}, "-1": {"nearest_atoms_Å": {"As": [2.59, 2.59, 2.65, 2.67]}, "guest_off_its_site_Å": 0.66, "largest_move_of_a_host_atom_Å": 0.67, "the_cell's_moment_μB": 1, "moment_on_the_guest_μB": 0.04, "highest_filled_orbital": {"eV": 0.07, "percent_on_the_guest": 4}, "lowest_empty_orbital": {"eV": 0.89, "percent_on_the_guest": 7}}, "-2": {"nearest_atoms_Å": {"As": [2.53, 2.53, 2.55, 2.56]}, "guest_off_its_site_Å": 0.09, "largest_move_of_a_host_atom_Å": 0.13, "the_cell's_moment_μB": 0, "highest_filled_orbital": {"eV": 0.22, "percent_on_the_guest": 5}, "lowest_empty_orbital": {"eV": 2.41, "percent_on_the_guest": 0}}}}}, "structure": {"host": {"relaxed_in": "r²SCAN", "relaxed_by": "our DFT code", "cell": {"a": 5.668}, "sites": [["Ga", "4a", 0, 0, 0], ["As", "4c", 0.25, 0.25, 0.25]], "starting_structure": "a measured one from the Crystallography Open Database"}, "defect_in_r²SCAN": {"supercell_vectors_Å": [[-8.502, 0.0, 8.502], [0.0, 8.502, 8.502], [-8.502, 8.502, 0.0]], "the_16_nearest_atoms_from_the_guest_by_charge_Å": {"-1": [["As", 1.62, -1.17, -1.67], ["As", -1.79, -0.93, 1.73], ["As", 1.11, 1.95, 1.47], ["As", -1.5, 1.93, -1.14], ["Ga", 2.73, -2.28, 0.18], ["Ga", -0.22, -2.28, -2.78], ["Ga", -0.26, -2.23, 3.05], ["Ga", -3.1, -2.23, 0.2], ["Ga", 2.65, 0.75, -2.7], ["Ga", 2.58, 0.72, 2.95], ["Ga", -2.99, 0.72, -2.61], ["As", 1.19, -3.61, 1.58], ["As", -1.63, -3.6, -1.24], ["Ga", 2.56, 3.42, 0.23], ["Ga", -0.28, 3.41, -2.6], ["Ga", -3.07, 0.64, 3.01]], "-2": [["As", 1.49, -1.41, -1.53], ["As", -1.53, -1.41, 1.48], ["As", 1.44, 1.57, 1.44], ["As", -1.46, 1.54, -1.46], ["Ga", -0.07, -2.75, 2.82], ["Ga", 2.82, -2.75, -0.08], ["Ga", 2.8, 0.14, 2.8], ["Ga", 0.04, -2.75, -2.86], ["Ga", -2.86, -2.76, 0.03], ["Ga", -2.83, 0.14, -2.83], ["Ga", -2.86, 0.03, 2.82], ["Ga", 2.83, 0.03, -2.86], ["Ga", 0.03, 2.91, 2.81], ["Ga", 2.81, 2.91, 0.02], ["Ga", -2.84, 2.9, -0.07], ["Ga", -0.06, 2.9, -2.84]]}}}, "notes": {"on all the methods": ["Charges from 0 to −2 were calculated, in a supercell of 54 atoms whose images lie 12.0 Å apart. There, at one mean-value k-point, away from Γ, VASP relaxed 49 defect structures with PBEsol, and then, with r²SCAN, the best at each charge that the defect held. A relaxation stops, often at its first step in the second functional, once it is predicted to gain under 4 meV more in the first or 8 meV in the second (16 after its first step), and that gain is counted. One that runs out of steps may have up to 50 meV left. The size correction (after Kumagai and Oba) uses a static permittivity of 13.6. Of the structures in PBEsol, 36 began from random distortions, at charges of 0, −1 and −2. Where PBEsol left other forms near the best there, the lowest few were relaxed in r²SCAN too. Last, four in PBEsol began from the best structure of a nearby charge. That stage found no clearly lower state that is counted. Since the first supercell's size can decide between close structures, one more of them, at a charge of −2, was relaxed in r²SCAN in a larger one too. No clearly lower state came of that.", "Only the nearest neighbours are listed, so longer bonds may be left out.", "Every value leaves out spin–orbit coupling, which in r²SCAN narrows the host's gap by 0.11 eV (11%).", "The host was relaxed with its symmetry kept. On a coarser k-mesh that both codes took, VASP's gap with the supercell's PAW files differs from our DFT code's in HSE06 by −0.016 eV (−1.2%), and in DD-RSH-CAM by −0.075 eV (−4.7%). The conduction-band bottom is set by our DFT code's gap, so depths below it from VASP's cells would change by as much against VASP's own.", "DD-RSH-CAM's share of exact exchange comes from the electronic permittivity in r²SCAN, and wasn't made self-consistent. Fitted to the screening in the random-phase approximation on r²SCAN's bands, its inverse range is 1.20 Å⁻¹.", "The search can still miss a lower structure. In 91 settled defects of a random sample, twelve further random starting structures at each charge that they held lowered the least energy at some Fermi level by over 0.1 eV in 11, in r²SCAN's first supercell. The median of those falls was 0.4 eV (17% of the gap), and the largest 1.9 eV. Counting unstable charges too, 27 of 424 states fell by over 0.1 eV. This record's values include no such further random structures.", "To scale any error here, 0.1 eV is 7.4% of this crystal's gap in HSE06. The tests and other runs of ours that the methods' notes cite mostly used earlier builds of the programs."], "on r²SCAN": ["Aligned by the mean electrostatic potential, HSE06's valence-band top lies 0.17 eV below r²SCAN's, and its conduction-band bottom 0.25 eV above r²SCAN's, whose gap is 0.93 eV with the supercell's settings. Unless it is said below, a deep level stays put while those edges move, so its depth changes by that edge's shift.", "With r²SCAN, VASP also relaxed the states that are stable or nearly so in a larger supercell, of 128 atoms whose images lie 16.0 Å apart, and corrected them likewise. That changed their energies by +0.17 eV at 0, +0.10 eV at −1, −0.02 eV at −1 with the hole trapped, +0.02 eV at −1 with the hole trapped in another way and −0.15 eV at −2. In that cell they and the perfect crystal were last relaxed with four k-points in place of one, which by itself changed their energies by up to 0.09 eV, except that a state with a trapped or a widely spread carrier kept one, and takes that change from a state without it. The results include those changes, while the structures and the relaxation that follows a capture are the first cell's. Any other charge takes the change of the nearest one that was repeated without a trapped carrier. Counting from the valence-band top, the first cell alone gave (0/−1) unsettled at 0.33 eV; (−1/−2) at 0.93 eV. A still larger cell might move (−1/−2) by up to as much again, either way.", "The level (0/−1) isn't given: a further hole may well be held like the one before it, but this method can't show how deeply. At the level (−1/−2) the hole is localised on and around one As (one with 3 Ga and 1 Na neighbours), though it is at the point of spreading. Its energy is taken from the orbital that it empties, in the distorted cell with that orbital filled, since r²SCAN would spread it out, and moves with the valence-band top from r²SCAN to HSE06. It isn't known whether the defect can turn positive.", "At a charge of −2, it has 4 As at 2.55 to 2.58 Å, where Ga had 4 As at 2.45 Å. At a charge of −1 the defect has the localised hole. 35% of its orbital is on one As, with 25% in all on two more As, up to 4.8 Å away. The first As's 3 bonds to Ga, of 2.38 Å, lengthen by 0.03 Å, and its bond to Na, of 2.55 Å, lengthens by 0.05 Å. The As moves 0.42 Å relative to those neighbours.", "The following capture's numbers are only for information, and aren't settled, since the carrier is loosely trapped, and in an earlier test in GaN such a one's emission came out 0.8 eV too low, or 23% of its gap. At a charge of −1 the defect can capture an electron from the conduction-band bottom, which frees 0.59 eV. The atoms then move, by 7.2 amu^½ Å in mass-weighted distance, and give 0.31 eV to phonons, so the emission peaks at 0.28 eV. By the forces that set off that motion, the phonons' mean energy is 17 meV, and so the Huang–Rhys factor is 18. That makes the band 0.17 eV wide at half its height in the cold, and 0.30 eV at 300 K. The two states' parabolas cross 0.06 eV up, which is the classical barrier to capture without light. Any error in HSE06's gap passes into these energies.", "These further numbers aren't settled. A state at a charge of 0 isn't counted, since this method can't put a further, loosely held hole on the same footing as the trapped first one. If it is counted, then by r²SCAN's own states, at 0, −1 and −2, without the trapped one, (0/−1) lies 0.32 eV above the valence-band top.", "These numbers aren't settled, and are only for information. With the Fermi level at the valence-band top, the formation energy came out at 2.80 eV or less at a charge of 0. A bound isn't a run's energy, but that of the next charge with a weakly bound carrier added.", "In GaN, two holes that spread as far over their neighbours as this one still came out about 0.2 eV too deep, or 6% of its gap, in the larger supercell.", "The chemical potentials rest on energies at 0 K in r²SCAN, by our DFT code, of the elements, the host and any competing phases, each relaxed within its symmetry and searched for lower magnetic states in small cells. Those phases were picked from lists of known and predicted crystals by earlier calculations and learned potentials' estimates, so one may have been missed. Unmeasured cells that seem to be only the host with a little of the guest weren't counted.", "The formation energy depends only on the difference between the two chemical potentials, and other pairs may give the same."], "on HSE06": ["Our DFT code then relaxed the perfect cell and four of the defect's structures in HSE06, on the same lattice. The perfect cell's atoms hardly moved. The valence-band top is the perfect cell's highest level, moved by HSE06's step from its k-point to the true top, and the gap of 1.4 eV is HSE06's by our DFT code.", "A carrier that is widely spread in r²SCAN isn't shown to be localised in the hybrid. In so small a cell such a hole's exchange with itself and the size correction tend to make its level too deep, and it may really be shallow.", "At each structure's end our DFT code searched for a lower electronic state, with the net spin free. The atoms were held in that search, so it can miss a state that is lower only once they have moved. For the states that count it found none more than 0.03 eV lower.", "With r²SCAN, VASP also relaxed the states that are stable or nearly so in a larger supercell, of 128 atoms whose images lie 16.0 Å apart, and corrected them likewise. That changed their energies by +0.17 eV at 0, −0.02 eV at −1 and −0.15 eV at −2. In that cell they and the perfect crystal were last relaxed with four k-points in place of one, which by itself changed their energies by up to 0.09 eV, except that a state with a trapped or a widely spread carrier kept one, and takes that change from a state without it. HSE06 wasn't run in that cell, and its energies at those charges are given the same changes. A still larger cell might move a level by up to as much again, either way. Any other charge takes the change of the nearest one that was repeated without a trapped carrier. Where its own hole is spread and not trapped, that state takes the change of the one without it.", "As the Fermi level rises through the gap, the defect's charge goes from 0 to −1, then −2. (0/−1) lies 0.30 eV above the valence-band top and 1.06 eV below the conduction-band bottom. (−1/−2) lies 0.70 eV above the valence-band top and 0.66 eV below the conduction-band bottom. No positive state was found to be stable in the gap.", "Counting from the valence-band top, the study from r²SCAN's energies, in the same gap, has (0/−1) not settled; (−1/−2) at 0.77 eV. That study's energy at a charge of −1 isn't plain r²SCAN's, whose self-interaction tends to spread a carrier. The trapped hole's energy is taken from its orbital, as calculated in the same structure without that carrier.", "At a charge of −2, it has 4 As at 2.55 to 2.58 Å, where Ga had 4 As at 2.45 Å. At a charge of −1, with one unpaired electron and 44% of the atoms' spin on one As, it has 4 As at 2.60 to 2.67 Å, where Ga had 4 As at 2.45 Å, and lies 0.6 Å off the site. At a charge of 0, it has 4 As at 2.73 to 2.82 Å, where Ga had 4 As at 2.45 Å, and lies 1.0 Å off the site, and one As atom has moved 1.1 Å away from the defect's site, and two As have formed a bond of 2.62 Å.", "The defect's own relaxation in HSE06 gained 0.03 eV at 0, 0.01 eV at −1 and 0.00 eV at −2. With self-interaction taken out, the study in r²SCAN traps a hole 0.77 eV from the valence-band top, at a charge of −1. Methods can differ by half an eV or more on such a carrier, even on one structure.", "At a charge of −1 the defect can capture an electron from the conduction-band bottom, which frees 0.66 eV. The atoms then move, by 6.4 amu^½ Å in mass-weighted distance, and give 0.24 eV to phonons, so the emission peaks at 0.42 eV. By the forces that set off that motion, the phonons' mean energy is 19 meV, and so the Huang–Rhys factor is 13. That makes the band 0.16 eV wide at half its height in the cold, and 0.27 eV at 300 K. The two states' parabolas cross 0.18 eV up, which is the classical barrier to capture without light. Any error in HSE06's gap passes into these energies. Stiff modes rule the phonons' mean energy, so the Huang–Rhys factor is a lower bound. This hybrid's light, as it's calculated here, wasn't checked against measurement. This capture's relaxation rests on one k-point in the first supercell, and has no usable check on more. ", "No run was made at a positive charge, since the search stops where PBEsol shows no level of the defect's own for more holes, so such a state isn't ruled out.", "The search can miss holes that are trapped on separate anions, and the hybrid was given a further start for them only where its notes say so, on one choice of atoms. So a state with several holes may lie lower than any here, by some tenths of an eV or more, which would move or add levels on the valence band's side.", "This Na has no valence electron left to give once the defect's charge is −2, so at 0 the further holes are on the host's atoms."], "on DD-RSH-CAM": ["Our DFT code then relaxed the perfect cell and four of the defect's structures in DD-RSH-CAM, on the same lattice. The perfect cell's atoms hardly moved. The valence-band top is the perfect cell's highest level, moved by DD-RSH-CAM's step from its k-point to the true top, and the gap of 1.6 eV is DD-RSH-CAM's by our DFT code. DD-RSH-CAM's share of exact exchange falls from 100% at short range to 9% at long range, which is the inverse of the crystal's electronic permittivity, and is half way between at 0.4 Å.", "A carrier that is widely spread in r²SCAN isn't shown to be localised in the hybrid. In so small a cell such a hole's exchange with itself and the size correction tend to make its level too deep, and it may really be shallow.", "At each structure's end our DFT code searched for a lower electronic state, with the net spin free. The atoms were held in that search, so it can miss a state that is lower only once they have moved. For the states that count it found none more than 0.03 eV lower.", "With r²SCAN, VASP also relaxed the states that are stable or nearly so in a larger supercell, of 128 atoms whose images lie 16.0 Å apart, and corrected them likewise. That changed their energies by +0.17 eV at 0, −0.02 eV at −1 and −0.15 eV at −2. In that cell they and the perfect crystal were last relaxed with four k-points in place of one, which by itself changed their energies by up to 0.09 eV, except that a state with a trapped or a widely spread carrier kept one, and takes that change from a state without it. DD-RSH-CAM wasn't run in that cell, and its energies at those charges are given the same changes. A still larger cell might move a level by up to as much again, either way. Any other charge takes the change of the nearest one that was repeated without a trapped carrier. Where its own hole is spread and not trapped, that state takes the change of the one without it.", "As the Fermi level rises through the gap, the defect's charge goes from 0 to −1, then −2. (0/−1) lies 0.40 eV above the valence-band top and 1.18 eV below the conduction-band bottom. (−1/−2) lies 0.77 eV above the valence-band top and 0.80 eV below the conduction-band bottom. No positive state was found to be stable in the gap.", "Counting from the valence-band top, the study from r²SCAN's energies, in HSE06's gap of 1.4 eV, has (0/−1) not settled; (−1/−2) at 0.77 eV. That puts (−1/−2) 0.59 eV below HSE06's conduction-band bottom. That study's energy at a charge of −1 isn't plain r²SCAN's, whose self-interaction tends to spread a carrier. The trapped hole's energy is taken from its orbital, as calculated in the same structure without that carrier.", "At a charge of −2, it has 4 As at 2.53 to 2.56 Å, where Ga had 4 As at 2.45 Å. At a charge of −1, with one unpaired electron and 40% of the atoms' spin on one As, it has 4 As at 2.59 to 2.67 Å, where Ga had 4 As at 2.45 Å, and lies 0.7 Å off the site. At a charge of 0, it has 4 As at 2.72 to 2.82 Å, where Ga had 4 As at 2.45 Å, and lies 1.0 Å off the site, and one As atom has moved 1.0 Å away from the defect's site, and two As have formed a bond of 2.68 Å.", "The defect's own relaxation in DD-RSH-CAM gained 0.03 eV at 0, 0.03 eV at −1 and 0.01 eV at −2. With self-interaction taken out, the study in r²SCAN traps a hole 0.77 eV from the valence-band top, at a charge of −1. Methods can differ by half an eV or more on such a carrier, even on one structure.", "At a charge of −1 the defect can capture an electron from the conduction-band bottom, which frees 0.80 eV. The atoms then move, by 7.0 amu^½ Å in mass-weighted distance, and give 0.21 eV to phonons, so the emission peaks at 0.59 eV. By the forces that set off that motion, the phonons' mean energy is 19 meV. That makes the band 0.15 eV wide at half its height in the cold, and 0.25 eV at 300 K. The two states' parabolas cross 0.40 eV up, which is the classical barrier to capture without light. Any error in DD-RSH-CAM's gap passes into these energies. Stiff modes rule the phonons' mean energy, and far softer ones the atoms' motion, so that Huang–Rhys factor can't be trusted. This hybrid's light, as it's calculated here, wasn't checked against measurement. This capture's relaxation rests on one k-point in the first supercell, and has no usable check on more. ", "No run was made at a positive charge, since the search stops where PBEsol shows no level of the defect's own for more holes, so such a state isn't ruled out.", "The search can miss holes that are trapped on separate anions, and the hybrid was given a further start for them only where its notes say so, on one choice of atoms. So a state with several holes may lie lower than any here, by some tenths of an eV or more, which would move or add levels on the valence band's side.", "This Na has no valence electron left to give once the defect's charge is −2, so at 0 the further holes are on the host's atoms."]}, "run_times": ["HSE06 single point, with a search for lower states, in our DFT code (54 atoms): 153 s on 8 vCPUs (AMD EPYC).", "HSE06 relaxation, with a search for lower states, in our DFT code (54 atoms): 97 s on 8 vCPUs (AMD EPYC).", "HSE06 band edges of the host in our DFT code (2 atoms): 4 s on 16 vCPUs (AMD EPYC).", "HSE06 relaxation, with a search for lower states, in our DFT code, 4 runs (54 atoms): 11 to 31 s each on one H200.", "DD-RSH-CAM single point, with a search for lower states, in our DFT code (54 atoms): 197 s on 8 vCPUs (AMD EPYC).", "DD-RSH-CAM relaxation, with a search for lower states, in our DFT code (54 atoms): 93 s on 8 vCPUs (AMD EPYC).", "DD-RSH-CAM band edges of the host in our DFT code (2 atoms): 6 s on 16 vCPUs (AMD EPYC).", "DD-RSH-CAM relaxation, with a search for lower states, in our DFT code, 4 runs (54 atoms): 18 to 29 s each on one H200.", "HSE06 single point, with a search for lower states, in our DFT code (54 atoms): 9 s on one H200.", "DD-RSH-CAM single point, with a search for lower states, in our DFT code (54 atoms): 15 s on one H200.", "HSE06 single point of a reference in our DFT code, 2 runs (1 to 4 atoms): 14 to 23 s each on 8 vCPUs (AMD EPYC).", "r²SCAN single point, with a search for lower states, in our DFT code, 3 runs (54 atoms): 32 to 38 s each on 8 vCPUs (AMD EPYC).", "r²SCAN single point of a reference in our DFT code, 2 runs (1 to 4 atoms): 4 to 5 s each on 8 vCPUs (AMD EPYC, Intel Xeon)."]}